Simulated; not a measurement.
{"formula": "Yb3Ge8", "space_group": "P-1", "property": "Bader charges", "method": {"name": "r²SCAN, with Bader's analysis of the density", "program": "our DFT code", "known_error": "In our tests on over 100 crystals, our DFT code's and VASP's mean charges of an element differed by 0.01 e in the median, and by about 0.3 e at most, in perchlorates, where our DFT code's match a calculation with all the electrons."}, "notes": ["Sites are numbered by element in the order of the structure's list, and are given only where an element's atoms differ by 0.05 e or more.", "A Bader charge is not an oxidation state: in a salt it's usually smaller, and in an alloy it also counts how the atoms share the space.", "Our own script averages the atoms' charges, and gives any maximum of the density on a bond between two like atoms of a non-metal or metalloid to those atoms.", "Electrons between the atoms, as in an electride, count as an atom's unless the density has a maximum there.", "The values leave out spin–orbit coupling.", "The remaining notes are on the crystal's structure and ground state.", "r²SCAN binds trivalent Yb too weakly, by about 0.6 eV for each Yb atom beyond its usual error, and divalent YbCl₂ by 0.4, in our tests against measurement. It also puts Yb's filled 4f levels too high, which narrows the gap of a compound of divalent Yb or closes it."], "caution": "The crystal's structure or ground state is in some doubt; see the notes after the results.", "values": {"mean_charges_e": {"Yb": 1.4, "Ge": -0.53}, "charges_of_unlike_sites_e": {"Ge1": -0.6, "Ge2": -0.58, "Ge3": -0.39, "Ge4": -0.76, "Ge5": -0.6, "Ge6": -0.56, "Ge7": -0.38, "Ge8": -0.34}, "mean_basin_volumes_Å3": {"Yb": 16.5, "Ge": 23.0}}, "structure": {"cell": {"a": 7.353, "b": 7.446, "c": 10.364, "alpha": 69, "beta": 70.39, "gamma": 64.64}, "sites": [["Yb", "2i", 0.162, 0.4076, 0.2262], ["Yb", "2i", 0.1715, 0.8199, 0.3721], ["Yb", "2i", 0.3192, 0.064, 0.7792], ["Ge", "2i", 0.1282, 0.8578, 0.074], ["Ge", "2i", 0.1704, 0.8038, 0.687], ["Ge", "2i", 0.1787, 0.4085, 0.93], ["Ge", "2i", 0.1784, 0.394, 0.5164], ["Ge", "2i", 0.3251, 0.0471, 0.4737], ["Ge", "2i", 0.3291, 0.0549, 0.0809], ["Ge", "2i", 0.3757, 0.6268, 0.9077], ["Ge", "2i", 0.3794, 0.4637, 0.6379]], "relaxed_in": "r²SCAN", "starting_structure": "a measured one from the Crystallography Open Database"}, "ground_state": {"method": "r²SCAN", "program": "our DFT code", "energy_above_hull_meV_per_atom": 17, "magnetic_order": "none"}, "notes_on_the_results": {"notes": ["The remaining notes are on the crystal's structure and ground state.", "Spin–orbit coupling takes the ground state's density of states at the Fermi level from 0.64 to 1.73 per eV per atom. So large a change may come from a sharp peak, and is then unreliable."]}, "run_times": {"this_property": ["Our DFT code, r²SCAN single point with Bader charges (22 atoms, 224 k-points): 2.7 min on 16 vCPUs (AMD EPYC)."]}}